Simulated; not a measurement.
{"formula": "CaCO3", "space_group": "Pnma", "property": "point defect", "of": {"defect": "Na on Ca's site"}, "method": {"name": "HSE06 supercell at one k-point, with the atoms held where r²SCAN left them after a search in PBEsol, and corrected for its size", "program": "VASP 6.6.1, with our DFT code for the band gap and the permittivities, and pydefect 0.10.1 for the correction", "known_error": "Only two deep acceptors' levels were checked, which were 0.06 and 0.13 eV deeper than measured; it binds localised holes less deeply than our study in r²SCAN, by up to 2 eV in the widest gaps."}, "notes": ["Charges from +1 to −1 were calculated, in a supercell of 80 atoms whose images lie 9.9 Å apart. There, at one mean-value k-point, away from Γ, VASP relaxed nine defect structures with PBEsol, and then, with r²SCAN, the best at each charge that the defect held. A relaxation stops, often at its first step in the second functional, once it is predicted to gain under 4 meV more in the first or 8 meV in the second, and that gain is counted. One that runs out of steps may have up to 50 meV left. The size correction (after Kumagai and Oba) uses a static permittivity of 6.9 to 12.1 by axis.", "The remaining notes are on the crystal's structure and ground state.", "The gap in r²SCAN is typically 20 to 30% too narrow, by our tests."], "caution": "Some of these results are doubtful; see the notes after them.", "values": {"stable_charges": null, "transition_levels": null}, "structure": {"cell": {"a": 5.694, "b": 4.956, "c": 7.945}, "sites": [["Ca", "4c", 0.2404, 0.25, 0.0848], ["C", "4c", 0.0866, 0.25, 0.7377], ["O", "4c", 0.0972, 0.25, 0.5769], ["O", "8d", 0.0884, 0.0258, 0.8195]], "relaxed_in": "r²SCAN", "starting_structure": "a measured one from the Crystallography Open Database"}, "ground_state": {"method": "r²SCAN", "program": "our DFT code", "energy_above_hull_meV_per_atom": 0, "magnetic_order": "none"}, "notes_on_the_results": {"notes": ["VASP then ran HSE06 on three of the defect's structures and on the perfect cell, with the atoms held. Those are the states that were stable in r²SCAN or might become so, and the hybrid hasn't tested any other charge. The valence-band top is the perfect cell's highest level, moved by r²SCAN's step from its k-point to the true top, and the gap of 6.2 eV is HSE06's by our DFT code.", "Its levels in HSE06 aren't settled, since not every run finished soundly.", "Counting from the valence-band top, the study from r²SCAN's energies, in the same gap, has (0/−1) at 1.54 eV. That study's energy at a charge of 0 isn't plain r²SCAN's, whose self-interaction tends to spread a carrier. The trapped hole's energy is taken from its orbital, as calculated in the same structure without that carrier.", "These further numbers aren't settled. By HSE06's own states, at 0 and −1, (0/−1) lies 0.50 eV above the valence-band top."]}, "run_times": {"this_property": ["Our DFT code, r²SCAN single point (20 atoms, 54 k-points): 15 s on 4 vCPUs (Intel Xeon).", "Our DFT code, HSE06 single point with band energies (20 atoms, 24 k-points, bands at 1 k-point): 47 s on 16 vCPUs (Intel Xeon).", "Our DFT code, r²SCAN single point with band energies (20 atoms, 90 k-points, bands at 4 k-points): 27 s on 4 vCPUs (Intel Xeon).", "Our DFT code, r²SCAN DFPT Γ-point phonons, permittivity and Born charges with their ground state (20 atoms, 54 k-points, further k-points of its own for the field's response): 48 s on 16 vCPUs (Intel Xeon).", "pydefect, finite-size charge corrections, 19 runs: 2 to 5 s each on 4 vCPUs, summing to 54 s.", "Its runs, timed or not, include those on the perfect crystal, and the semilocal search for the defect's structures."]}}